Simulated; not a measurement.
{"property": "binding energies and charge levels of a defect pair", "host": "zinc-blende GaAs", "formula": "GaAs", "space_group": "F-43m", "defect": "As on a site of Ga next to Be on a site of Ga", "symbol": "As_Ga–Be_Ga", "method": "The defects' values and the gaps are calculated by DFT, and not measured. The main ones are the hybrid HSE06's, with r²SCAN's beside them where those were obtained. The program is the DFT code, a plane-wave PAW code, at 420 eV, with one mean-value k-point in each supercell. In every functional the cell is held at r²SCAN's lattice, and the host's sites and the distances between them are r²SCAN's. At each charge r²SCAN relaxed many starts in the small cell (sites, bonds made or broken, spins and random moves), and the best of those in the main cell. HSE06 then relaxed the best few at the charges that might be stable, with further starts where a carrier might settle on one atom. In the main cell the lowest states' energies add r²SCAN's change from that k-point to a 2×2×2 mesh. Charged cells have Kumagai and Oba's correction (Phys. Rev. B 89, 195205), by our own code, with the static permittivity. Band edges are the perfect crystal's in the same functional, a hybrid's from a coarse mesh plus r²SCAN's change to a fine one, and they aren't shifted to the measured gap. As a check of the size, r²SCAN's lowest structures were relaxed again in the large cell. There is no spin–orbit coupling, dispersion term or vibrational energy. Each run's spin is collinear and fixed. Open shells with no net spin were tried only on dangling bonds in a covalent crystal, or where some moments had turned over by themselves. Holes on separate anions were mostly tried only with parallel spins, so their net spin is undecided.", "known_error": "Against 60 measured levels of pairs, most of them in Si and none a deep one in an oxide, this method's HSE06 missed by 0.09 eV on average and by at most 0.42, so close levels or spins may be in the wrong order, and 14 of the 60 came out metastable or at or beyond a band's edge. Against 18 measured binding energies HSE06 missed by 0.21 eV on average and by at most 0.74, nearly always binding too strongly. Other functionals' values weren't checked against measurements. Levels in wide-gap oxides and nitrides are probably less sure, since they move with the share of exact exchange. The large cell moved about 95% of r²SCAN's levels and bindings by 0.09 eV or less, though it tends to move a layered host's further. Searching 61 defects again, with three times the random moves, found a lower state in HSE06 for 5 of them, by 0.2 to 0.5 eV, and at 7 of 183 stable charges.", "definitions": "The two parts are nearest neighbours of their kinds of site, and an interstitial lies beside its partner or on an atom beside it. A binding energy is the separate parts' energy less the pair's, so it's positive where they attract. At a fixed charge the parts share it in the cheapest way that their counted states allow, which may leave a hole (h⁺) or an electron (e⁻) to the crystal. At a given Fermi level each has its own stable charge, and electrons come and go at that level. A neutral defect is the lowest of its neutral state and its charged ones with their carriers given to the crystal, at the band's edge or self-trapped. Each charge has the lowest sites, shape and spin that were found for it, so a level may join states on unlike sites. Levels are thermodynamic. Stable charges, structures and unlabelled values are HSE06's. A level at or just beyond an edge is of a localised state, and may lie inside the real gap, above all where HSE06's is too narrow. Another functional's values are for the same charges, from its own valence band, and may lie outside its own gap. They're left out where no such state was obtained in it, or its lowest isn't counted. A state isn't counted if a carrier has over 30% of its weight spread on the far half of the atoms, so shallow, hydrogen-like levels are missing, and such a donor or acceptor shows as charged across the gap. Nor is one in which the host breaks down at an extreme charge, by joining its anions with more holes than the parts bring or by further atoms leaving their sites, though most that have a milder charge's shape do count, as do most pairs with v_O at +2. Such states weren't searched in full. A state's energy is its cell's less the perfect cell's, with its electrons exchanged at the valence band's top and no reservoir for its atoms. Its nearest atoms are in Å from its middle. An atom's moment is the spin in its share of the cell, which can be a neighbour's dangling bond's. A small v is a vacancy.", "notes_with_values_in_HSE06_unless_they_name_another_method": [], "band_gap_eV": {"HSE06": 1.35, "r2SCAN": 0.96}, "binding_energies": {"at_fixed_charge": [{"reaction": "As_Ga(+2) + Be_Ga(-1) → As_Ga–Be_Ga(+1)", "binding_eV": {"HSE06": 0.57, "r2SCAN": 0.55, "r2SCAN_in_the_large_cell": 0.54}}, {"reaction": "As_Ga(+1) + Be_Ga(-1) → As_Ga–Be_Ga(0)", "binding_eV": {"HSE06": 0.32, "r2SCAN": 0.31, "r2SCAN_in_the_large_cell": 0.3}}, {"reaction": "As_Ga(0) + Be_Ga(-1) → As_Ga–Be_Ga(-1)", "binding_eV": {"HSE06": 0.07, "r2SCAN": 0.07, "r2SCAN_in_the_large_cell": 0.06}}], "by_fermi_level_in_HSE06": [{"fermi_level": "the valence band's top", "reaction": "As_Ga(+2) + Be_Ga(-1) → As_Ga–Be_Ga(+1)", "binding_eV": {"HSE06": 0.57}}, {"fermi_level": "mid-gap", "reaction": "As_Ga(+1) + Be_Ga(-1) → As_Ga–Be_Ga(+1) + e⁻", "binding_eV": {"HSE06": 0.38}}, {"fermi_level": "the conduction band's bottom", "reaction": "As_Ga(0) + Be_Ga(-1) → As_Ga–Be_Ga(-1)", "binding_eV": {"HSE06": 0.07}}], "between_neutral_defects_in_HSE06": {"binding_eV": {"HSE06": 1.17}, "with_their_carriers_in_the_crystal": ["Be_Ga(-1)"]}, "further_apart_in_r2SCAN": {"charge": 1, "about": "Some pairings beyond nearest neighbours, on the nearest pair's kinds of site, each relaxed once at its spin, with no search. A negative energy means that it's bound more strongly.", "pairings": [{"sites_apart_Å": 5.67, "energy_above_the_nearest_pair_eV": {"r2SCAN": 0.13}}]}}, "stable_charges_in_HSE06": [1, 0, -1], "charge_transition_levels": [{"transition": "(+1/0)", "above_valence_band_eV": {"HSE06": 0.74, "r2SCAN": 0.45, "r2SCAN_in_the_large_cell": 0.46}, "below_conduction_band_in_HSE06_eV": 0.61}, {"transition": "(0/-1)", "above_valence_band_eV": {"HSE06": 1.1, "r2SCAN": 0.84, "r2SCAN_in_the_large_cell": 0.85}, "below_conduction_band_in_HSE06_eV": 0.25}], "parts_alone": {"As_Ga": {"stable_charges_in_HSE06": [2, 1, 0], "charge_transition_levels": [{"transition": "(+2/+1)", "above_valence_band_eV": {"HSE06": 0.49, "r2SCAN": 0.2, "r2SCAN_in_the_large_cell": 0.22}, "below_conduction_band_in_HSE06_eV": 0.86}, {"transition": "(+1/0)", "above_valence_band_eV": {"HSE06": 0.85, "r2SCAN": 0.6, "r2SCAN_in_the_large_cell": 0.61}, "below_conduction_band_in_HSE06_eV": 0.49}]}, "Be_Ga": {"stable_charges_in_HSE06": [-1], "charge_transition_levels": []}}, "states": [{"method": "HSE06, with r²SCAN's change to the finer mesh in its energy", "charge": 1, "stable_for_fermi_levels_eV": [0.0, 0.74], "net_spin_μB": 0, "structure": "One As lies on a 4-fold site of Ga, with 4 As at 2.47 to 2.48 Å. One Be lies on a 4-fold site of Ga, with 4 As at 2.26 to 2.34 Å. Those two atoms are 3.98 Å apart.", "energy_eV": {"HSE06": 2618.528}, "of_which_Kumagai_Oba_correction_eV": 0.067, "nearest_atoms": ["As -1.41 0.04 -1.41", "Be 1.41 -0.04 1.41", "As 0.08 -1.30 2.74", "As 2.74 -1.30 0.08", "As 2.69 1.35 2.69", "As 0.08 1.36 0.08", "As -2.85 -1.40 -0.01", "As -0.01 -1.40 -2.85", "As -2.85 1.45 -2.85"]}, {"method": "HSE06, with r²SCAN's change to the finer mesh in its energy", "charge": 0, "stable_for_fermi_levels_eV": [0.74, 1.1], "net_spin_μB": 1, "structure": "One As lies on a 4-fold site of Ga, with 4 As at 2.52 to 2.58 Å. One Be lies on a 4-fold site of Ga, with 4 As at 2.27 to 2.29 Å. Those two atoms are 3.99 Å apart. Its largest moments, in μB, are 0.20 on As, 0.17 on As, 0.15 on As and 0.12 on As.", "energy_eV": {"HSE06": 2619.267}, "of_which_Kumagai_Oba_correction_eV": 0, "nearest_atoms": ["As -1.41 -0.03 1.41", "Be 1.41 0.03 -1.41", "As 2.72 1.32 -0.08", "As 0.07 1.32 -2.73", "As 2.70 -1.33 -2.71", "As 0.11 -1.36 -0.13", "As -2.87 1.45 -0.01", "As 0.01 1.47 2.87", "As -2.94 -1.47 2.91"]}, {"method": "HSE06, with r²SCAN's change to the finer mesh in its energy", "charge": -1, "stable_for_fermi_levels_eV": [1.1, 1.35], "net_spin_μB": 0, "structure": "One As lies on a 4-fold site of Ga, with 4 As at 2.56 to 2.64 Å. One Be lies on a 4-fold site of Ga, with 4 As at 2.28 Å. Those two atoms are 4.00 Å apart.", "energy_eV": {"HSE06": 2620.368}, "of_which_Kumagai_Oba_correction_eV": 0.1, "nearest_atoms": ["As 1.42 0.02 1.42", "Be -1.42 -0.02 -1.42", "As -2.74 -1.31 -0.09", "As -0.09 -1.31 -2.74", "As -0.13 1.36 -0.13", "As -2.72 1.33 -2.72", "As 2.89 -1.47 -0.10", "As -0.10 -1.47 2.89", "As 2.93 1.56 2.93"], "next_state_found": {"method": "HSE06, with r²SCAN's change to the finer mesh in its energy", "higher_by_eV": {"HSE06": 0.23}, "net_spin_μB": 0, "structure": "One As lies between the sites, with 3 As at 2.45 to 2.46 Å and 3 Ga at 3.04 to 3.12 Å. One Be lies on a 4-fold site of Ga, with 4 As at 2.27 to 2.31 Å. A 4-fold site of Ga is empty, 1.33 Å from the As and 4.02 Å from the Be. Those two atoms are 4.19 Å apart."}}], "search": {"charges_tried": [-3, -2, -1, 0, 1, 2, 3], "r2SCAN_relaxations_in_the_small_cell": 358, "r2SCAN_relaxations_in_the_main_cell": 22, "HSE06_relaxations": 4}, "host_crystal": {"lattice": "relaxed in r²SCAN", "primitive_cell_Å": ["2.8335 -2.8335 0.0000", "-2.8335 0.0000 -2.8333", "2.8335 2.8335 0.0000"], "atoms_Å": ["Ga 0.0000 0.0000 0.0000", "As 1.4167 -1.4167 -1.4167"], "static_permittivity_in_r2SCAN_xx_yy_zz": [13.6, 13.6, 13.6], "supercells": {"small": {"atoms": 64, "nearest_image_Å": 11.3}, "main": {"atoms": 216, "nearest_image_Å": 17.0, "matrix": [[3, 6, 3], [3, 0, 3], [3, 0, -3]], "k_point": [0.23, -0.23, -0.25]}, "large": {"atoms": 440, "nearest_image_Å": 23.7}}}, "run_times": ["search of many r²SCAN relaxations, four at a time, in the small cell, 11 runs (64 atoms): 811 to 2,798 s each on 16 vCPUs (AMD EPYC).", "r²SCAN relaxation, in the main cell: 72 s on 32 vCPUs (AMD EPYC).", "r²SCAN relaxation, in the main cell, 22 runs: 7 to 19 s each on one H100.", "r²SCAN relaxation, in the main cell: 268 s on 16 vCPUs (AMD EPYC).", "HSE06 band edges, in the primitive cell (2 atoms): 15 s on 32 vCPUs (AMD EPYC).", "r²SCAN band edges, in the primitive cell, 2 runs (2 atoms): 6 to 25 s each on 32 vCPUs (AMD EPYC).", "HSE06 relaxation, in the main cell, 5 runs: 16 to 44 s each on one H100.", "r²SCAN single point, in the main cell on 2×2×2 k-points: 273 s on 32 vCPUs (AMD EPYC).", "r²SCAN single point, in the main cell on 2×2×2 k-points, 13 runs: 11 to 21 s each on one H100.", "r²SCAN single point, in the main cell, 4 runs: 5 to 8 s each on one H100.", "r²SCAN relaxation, in the large cell, 4 runs: 14 to 34 s each on one H100."]}